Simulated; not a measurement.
{"formula": "Ag2HgSnTe2S2", "space_group": "C2", "property": "self-trapping of a carrier as a small polaron", "of": {"carrier": "hole"}, "method": {"name": "r²SCAN+rVV10 supercell at one k-point, searched from several distortions in PBEsol, with the carrier's self-interaction avoided by taking its energy from an orbital of the distorted, neutral cell and its forces from a run with a twentieth of it", "program": "VASP 6.6.1, with our DFT code for the permittivities", "known_error": "In 34 cases in oxides and halides, of which only three were free holes, it agreed with measurement on whether a carrier traps itself."}, "notes": ["A starting distortion around a single atom was calculated for Te, Ag and S, and for no other element.", "Only a few of the crystal's bonds and sites were distorted, so a trap elsewhere isn't ruled out.", "The values leave out spin–orbit coupling.", "The remaining notes are on the crystal's structure and ground state.", "The ground state's two gaps alone don't show whether spin–orbit coupling has inverted the bands.", "r²SCAN+rVV10 puts Cu's and Ag's filled d levels too high, so such a compound's gap is typically 0.6 to 1.1 eV too narrow, and can close."], "values": {"trapping_energy_eV": 0.0}, "structure": {"cell": {"a": 13.695, "b": 6.025, "c": 6.037, "beta": 115.1}, "sites": [["Ag", "4c", 0.247, 0, 0.3164], ["Hg", "2a", 0, 0.5451, 0], ["Sn", "2b", 0, 0.0584, 0.5], ["Te", "4c", 0.1405, 0.7852, 0.8666], ["S", "4c", 0.1143, 0.2687, 0.3588]], "relaxed_in": "r²SCAN+rVV10", "starting_structure": "a calculated one from the Open Quantum Materials Database"}, "ground_state": {"method": "r²SCAN+rVV10", "program": "our DFT code", "energy_above_hull_meV_per_atom": 59, "magnetic_order": "none"}, "notes_on_the_results": {"notes": ["The supercell has 48 atoms, and its images lie 11.4 Å apart. In that cell, at one mean-value k-point, away from Γ, VASP relaxed five starting distortions with PBEsol, in which none bound the hole, and then the likeliest of them with r²SCAN+rVV10. In r²SCAN+rVV10, at that k-point, the undistorted cell's highest filled orbital is 38% on Te, 35% on Ag and 22% on S, counting only what lies within spheres about the atoms.", "No self-trapped hole was found. From the likeliest starting structure it spread too far to count as localised in both functionals, even when the forces that it exerts on the atoms were artificially increased. So the trapping energy is given as 0. A large polaron, wider than the cell, isn't ruled out."]}, "run_times": {"this_property": ["Our DFT code, r²SCAN single point, 2 runs (8 atoms): 6 s (48 k-points) and 18 s (200 k-points) on 4 vCPUs (AMD EPYC).", "Our DFT code, r²SCAN single point with band energies (8 atoms, 96 k-points, bands at 194 k-points): 19 s on 16 vCPUs (AMD EPYC).", "Our DFT code, r²SCAN single point with band energies, 3 runs (8 atoms, 96 k-points): from 13 s (bands at 6 k-points) to 19 s (bands at 16 k-points) on 4 vCPUs (AMD EPYC), summing to 48 s.", "Our DFT code, r²SCAN DFPT permittivity and Born charges with their ground state (8 atoms, 48 k-points): 8.1 min on 4 vCPUs (Intel Xeon 6975P-C).", "Our DFT code, r²SCAN DFPT Γ-point phonons with their ground state (8 atoms, 48 k-points): 46 min on 4 vCPUs (AMD EPYC)."]}}